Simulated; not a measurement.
{"formula": "Na2BiPuS4", "space_group": "P2/m", "property": "Bader charges", "method": {"name": "r²SCAN, with Bader's analysis of the density", "program": "our DFT code", "known_error": "In our tests on over 100 crystals, our DFT code's and VASP's mean charges of an element differed by 0.01 e in the median, and by about 0.3 e at most, in perchlorates, where our DFT code's match a calculation with all the electrons."}, "notes": ["Sites are numbered by element in the order of the structure's list, and are given only where an element's atoms differ by 0.05 e or more.", "A Bader charge is not an oxidation state: in a salt it's usually smaller, and in an alloy it also counts how the atoms share the space.", "Our own script averages the atoms' charges, and gives any maximum of the density on a bond between two like atoms of a non-metal or metalloid to those atoms.", "The values leave out spin–orbit coupling.", "The remaining notes are on the crystal's structure and ground state.", "A partly filled 5f shell has several states in r²SCAN, and a calculation can end in one that is up to 0.1 eV per atom above the lowest, with another gap and another ranking of the magnetic orders.", "r²SCAN puts the filled 5f levels of plutonium too high and the empty ones too low, so the real gap may be much wider than r²SCAN's.", "The ground state's two gaps alone don't show whether spin–orbit coupling has inverted the bands.", "With spin–orbit coupling a gap in r²SCAN is usually too narrow, unless the bands are inverted, so it needn't be nearer the real one than the gap without.", "r²SCAN can choose the wrong magnetic order, or give one to a crystal that really has none."], "caution": "The crystal's structure or ground state is in some doubt; see the notes after the results.", "values": {"mean_charges_e": {"Na": 0.87, "Bi": 1.38, "Pu": 1.83, "S": -1.23}, "charges_of_unlike_sites_e": {"S1": -1.2, "S2": -1.27}, "mean_basin_volumes_Å3": {"Na": 9.6, "Bi": 21.8, "Pu": 20.5, "S": 32.5}}, "structure": {"cell": {"a": 7.048, "b": 4.085, "c": 7.054, "beta": 109.54}, "sites": [["Na", "1a", 0, 0, 0], ["Na", "1e", 0.5, 0.5, 0], ["Bi", "1f", 0, 0.5, 0.5], ["Pu", "1g", 0.5, 0, 0.5], ["S", "2m", 0.2482, 0, 0.7361], ["S", "2n", 0.2579, 0.5, 0.2666]], "relaxed_in": "r²SCAN", "starting_structure": "a calculated one from the Alexandria database"}, "ground_state": {"method": "r²SCAN", "program": "our DFT code", "energy_above_hull_meV_per_atom": 0, "magnetic_order": "antiferromagnetic"}, "notes_on_the_results": {"notes": ["The remaining notes are on the crystal's structure and ground state.", "The ground state's moments on plutonium are the spins alone, without the orbital moments that spin–orbit coupling brings. The real moments on plutonium, and their order, may be quite different, or they may vanish."]}, "run_times": {"this_property": ["Our DFT code, r²SCAN single point with Bader charges (16 atoms, 120 k-points, spin-polarised): 35 s on 16 vCPUs (Intel Xeon)."]}}